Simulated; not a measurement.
{"material": "amorphous Hf₁O₁.₇₁N₀.₁₉ on InGaAs₂", "family": "amorphous insulators on silicon, germanium and other cubic channels", "design": {"channel": "InGaAs2", "host": "Hf", "guest": null, "share": 0.4, "nitrogen": 0.1}, "what": "one periodic stack of amorphous Hf₁O₁.₇₁N₀.₁₉ and InGaAs₂(001), with two interfaces", "formula": "Ga24Hf48In24As40N10O93", "method": "A stack is periodic, with two abrupt interfaces on InGaAs₂(001), and has no native oxide, interlayer, hydrogen or fixed charge. Both of the channel's faces end in Ga and In. The insulator has just enough extra anions to take the electrons of the faces' cut bonds. The channel is an unstrained, ordered cell of eight atoms, and not a random alloy. The insulator was melted and quenched between the faces by the learned potential PET-MAD, with every mass set to 25 u, under restraints that keep the channel whole, its back bonds free of anions, the anions apart and the film unpolarised. Then r²SCAN relaxed it for up to about eight steps at one k-point, with the channel's inner planes held, and lined up the two sides by the potentials at their atoms. The insulator's edges are medians over 6 cells of the glass alone, which PET-MAD quenched and r²SCAN relaxed. They are from PBE0 with 1/ε∞ of exact exchange, in one snapshot of PET-MAD's zero-point and 300 K vibrations. The channel's edges are HSE06's at r²SCAN's lattice, with the valence edge raised as spin–orbit coupling raises r²SCAN's. The code is our DFT code, but for the channel's lattice and spin–orbit shift and the glass's ε∞, which are VASP's.", "check_against_measurements": {"summary": "This method failed its check, against internal photoemission from one group on 12 channels and photoemission from seven groups on silicon. Between channels, a change in the insulator's conduction edge over the channel's valence edge was 0.68 eV off (root mean square), where 0.5 was allowed and predicting no change gives 0.70. A change of insulator was 0.69 eV off for electrons, against 0.64, and 0.87 for holes, against 0.92. Without silica, both were about twice as far off as predicting no change. Against internal photoemission, the conduction edges of insulators other than silica lay 0.5 eV too low on silicon, on average, and 0.5 eV too high on germanium. Barriers for holes were 0.7 eV too high on average, and Al₂O₃'s and HfO₂'s on silicon 0.9 to 2.3 eV too high. Nine of the alloy channels weren't compared, SiGe among them. The channel's gap, which the barrier for electrons subtracts, is unchecked, as are the density, the permittivity and the bonds.", "properties": {}}, "caveats": ["The potential feels no long-range field, and it sets where the ions near the interface end up, and so the interface's dipole. Melting eight pairs again in r²SCAN moved their mean barriers by up to 0.7 eV, and the standard errors leave that out.", "A stack has a gap if r²SCAN gives it over 0.3 eV at its one k-point. The others are averaged in, and the mean is unsound if they are the majority.", "By our own rule, a cell is partly crystallised if its cations' strongest Bragg peak is over half a perfect crystal's. Glassy ones have 0.15 to 0.4 of it, and some lie between.", "The hybrid's gaps of these glasses can miss those of real films by about 2 eV either way. Silica's is 9.9 eV against a measured 8.9 (Afanas'ev and Stesmans, 2000)."], "against_photoemission": "This very pair wasn't compared. In the check's HfO₂ on InGaAs₂, the insulator's conduction edge over the channel's valence edge is within 0.1 eV of one group's measured value, and the barrier for holes is 0.55 eV above what follows from that group's gap of the insulator. Nitrogen moves the valence edge, and this design may miss by another amount.", "this_stack": {"electron_barrier_ev": 2.762, "hole_barrier_ev": 2.016, "r2scan_gap_at_one_k_point_ev": 1.378}, "mean_of_all_stacks": {"electron_barrier_ev": 2.69, "hole_barrier_ev": 2.085, "percent_with_a_gap": 100.0}, "partly_crystallised": false, "strongest_bragg_peak_of_the_cations": 0.216, "mean_atom_of_the_channel_faces": {"bonds_to_insulator_anions": 2.0, "bonds_to_insulator_cations": 0.188, "bonds_along_the_face": 0.0, "share_with_under_four_bonds": 0.125}, "largest_force_left_ev_angstrom": 0.028, "quench_ps": 13.8, "structure_from_learned_potential": {"lattice_angstrom": [[11.782, 0.0, 0.0], [0.0, 11.782, 0.0], [0.0, 0.0, 31.382]], "sites_fractional": [["Ga", 0.9947, 0.0254, 0.4682], ["In", 0.22, 0.2297, 0.4631], ["Ga", 0.0327, 0.5254, 0.4749], ["In", 0.2481, 0.7348, 0.4728], ["Ga", 0.5171, 0.0219, 0.4852], ["In", 0.7286, 0.2241, 0.4579], ["Ga", 0.5039, 0.5213, 0.4558], ["In", 0.7229, 0.7115, 0.4738], ["As", 0.1092, 0.3816, 0.422], ["As", 0.3869, 0.1169, 0.4268], ["As", 0.1104, 0.8744, 0.4289], ["As", 0.3819, 0.6417, 0.4155], ["As", 0.6099, 0.3738, 0.418], ["As", 0.885, 0.1273, 0.4148], ["As", 0.613, 0.8709, 0.4274], ["As", 0.8928, 0.6298, 0.4274], ["Ga", 0.0024, 0.2571, 0.3729], ["In", 0.2485, 0.9939, 0.3781], ["Ga", 0.9993, 0.7536, 0.3773], ["In", 0.2492, 0.4998, 0.3747], ["Ga", 0.4923, 0.2419, 0.3747], ["In", 0.7413, 0.9881, 0.3754], ["Ga", 0.5081, 0.761, 0.3736], ["In", 0.7595, 0.5051, 0.3765], ["As", 0.1151, 0.125, 0.3285], ["As", 0.385, 0.375, 0.3285], ["As", 0.1151, 0.625, 0.3285], ["As", 0.385, 0.875, 0.3285], ["As", 0.6151, 0.125, 0.3285], ["As", 0.885, 0.375, 0.3285], ["As", 0.6151, 0.625, 0.3285], ["As", 0.885, 0.875, 0.3285], ["Ga", 0.0, 0.0, 0.2816], ["In", 0.25, 0.25, 0.2816], ["Ga", 0.0, 0.5, 0.2816], ["In", 0.25, 0.75, 0.2816], ["Ga", 0.5, 0.0, 0.2816], ["In", 0.75, 0.25, 0.2816], ["Ga", 0.5, 0.5, 0.2816], ["In", 0.75, 0.75, 0.2816], ["As", 0.1151, 0.375, 0.2346], ["As", 0.385, 0.125, 0.2346], ["As", 0.1151, 0.875, 0.2346], ["As", 0.385, 0.625, 0.2346], ["As", 0.6151, 0.375, 0.2346], ["As", 0.885, 0.125, 0.2346], ["As", 0.6151, 0.875, 0.2346], ["As", 0.885, 0.625, 0.2346], ["Ga", 0.0, 0.25, 0.1877], ["In", 0.25, 0.0, 0.1877], ["Ga", 0.0, 0.75, 0.1877], ["In", 0.25, 0.5, 0.1877], ["Ga", 0.5, 0.25, 0.1877], ["In", 0.75, 0.0, 0.1877], ["Ga", 0.5, 0.75, 0.1877], ["In", 0.75, 0.5, 0.1877], ["As", 0.1151, 0.125, 0.1408], ["As", 0.385, 0.375, 0.1408], ["As", 0.1151, 0.625, 0.1408], ["As", 0.385, 0.875, 0.1408], ["As", 0.6151, 0.125, 0.1408], ["As", 0.885, 0.375, 0.1408], ["As", 0.6151, 0.625, 0.1408], ["As", 0.885, 0.875, 0.1408], ["Ga", 0.9969, 0.0052, 0.0966], ["In", 0.2551, 0.2474, 0.0898], ["Ga", 0.0053, 0.5006, 0.0933], ["In", 0.2419, 0.7551, 0.0931], ["Ga", 0.4934, 0.0079, 0.0943], ["In", 0.7484, 0.2494, 0.094], ["Ga", 0.4989, 0.4971, 0.0951], ["In", 0.7501, 0.7508, 0.0924], ["As", 0.1215, 0.3842, 0.0424], ["As", 0.4102, 0.1411, 0.0424], ["As", 0.1088, 0.8933, 0.0476], ["As", 0.3832, 0.6206, 0.0513], ["As", 0.6212, 0.3748, 0.0426], ["As", 0.885, 0.125, 0.0492], ["As", 0.6127, 0.8858, 0.0487], ["As", 0.8999, 0.6353, 0.0464], ["Ga", 0.9881, 0.2641, 0.0017], ["In", 0.2731, 0.0039, 0.0065], ["Ga", 0.9734, 0.7963, 0.9988], ["In", 0.267, 0.5081, 0.9951], ["Ga", 0.6026, 0.2518, 0.9776], ["In", 0.7526, 0.9997, 0.9995], ["Ga", 0.4862, 0.7602, 0.0096], ["In", 0.7834, 0.4868, 0.0057], ["O", 0.4263, 0.2585, 0.8486], ["O", 0.0914, 0.234, 0.8657], ["O", 0.5764, 0.2584, 0.7503], ["Hf", 0.2053, 0.307, 0.733], ["Hf", 0.5821, 0.5444, 0.932], ["O", 0.3959, 0.3891, 0.5766], ["Hf", 0.0733, 0.537, 0.7799], ["Hf", 0.7013, 0.4497, 0.647], ["N", 0.799, 0.8455, 0.6648], ["Hf", 0.8176, 0.0201, 0.633], ["O", 0.2733, 0.2549, 0.6201], ["Hf", 0.4297, 0.3303, 0.6401], ["N", 0.0356, 0.7334, 0.6729], ["O", 0.7455, 0.613, 0.6566], ["Hf", 0.4105, 0.3214, 0.912], ["Hf", 0.6909, 0.2015, 0.7014], ["O", 0.089, 0.8222, 0.5578], ["N", 0.7055, 0.1427, 0.9563], ["Hf", 0.2038, 0.7611, 0.815], ["O", 0.0382, 0.9857, 0.8833], ["O", 0.0918, 0.1357, 0.4911], ["O", 0.8565, 0.7583, 0.8921], ["O", 0.9388, 0.4713, 0.811], ["Hf", 0.6322, 0.07, 0.8964], ["O", 0.0282, 0.7833, 0.8345], ["O", 0.5556, 0.9096, 0.5245], ["O", 0.6551, 0.9115, 0.9164], ["N", 0.0011, 0.1593, 0.9551], ["Hf", 0.2389, 0.8939, 0.5681], ["Hf", 0.2777, 0.5712, 0.882], ["Hf", 0.8901, 0.4682, 0.9186], ["O", 0.5021, 0.0249, 0.8499], ["O", 0.378, 0.8508, 0.602], ["N", 0.2327, 0.9962, 0.9403], ["Hf", 0.0123, 0.8372, 0.6128], ["Hf", 0.5192, 0.6233, 0.8321], ["O", 0.2659, 0.4777, 0.6458], ["O", 0.0364, 0.254, 0.5848], ["O", 0.2663, 0.4036, 0.8781], ["O", 0.4721, 0.483, 0.6914], ["O", 0.9174, 0.6765, 0.5973], ["O", 0.2531, 0.3091, 0.5223], ["Hf", 0.1305, 0.3446, 0.6243], ["O", 0.197, 0.7467, 0.8819], ["Hf", 0.5847, 0.8736, 0.6721], ["Hf", 0.3656, 0.0435, 0.8902], ["O", 0.6616, 0.1013, 0.4988], ["O", 0.4515, 0.5116, 0.8883], ["O", 0.1548, 0.1511, 0.7503], ["N", 0.9139, 0.0213, 0.5189], ["O", 0.4737, 0.1929, 0.6029], ["O", 0.8152, 0.1294, 0.7434], ["O", 0.3837, 0.8762, 0.8989], ["Hf", 0.4944, 0.787, 0.564], ["O", 0.9023, 0.8024, 0.7423], ["O", 0.0248, 0.562, 0.9078], ["O", 0.4419, 0.8368, 0.7205], ["O", 0.8053, 0.0927, 0.8788], ["Hf", 0.978, 0.2962, 0.824], ["Hf", 0.2664, 0.8213, 0.9368], ["O", 0.2766, 0.1991, 0.9049], ["Hf", 0.0435, 0.1035, 0.5573], ["Hf", 0.1184, 0.1099, 0.9133], ["Hf", 0.1478, 0.5843, 0.6769], ["O", 0.3267, 0.8698, 0.7966], ["O", 0.942, 0.5049, 0.5205], ["O", 0.8159, 0.4361, 0.6033], ["Hf", 0.2497, 0.2701, 0.8384], ["O", 0.0719, 0.7852, 0.9524], ["Hf", 0.5095, 0.8959, 0.7732], ["N", 0.8831, 0.3595, 0.9691], ["O", 0.8543, 0.1778, 0.6666], ["O", 0.419, 0.0577, 0.764], ["O", 0.6106, 0.5807, 0.4934], ["O", 0.4584, 0.9754, 0.661], ["Hf", 0.7485, 0.7417, 0.5989], ["Hf", 0.3324, 0.8645, 0.6685], ["O", 0.3939, 0.6098, 0.5757], ["O", 0.8041, 0.298, 0.8008], ["O", 0.3559, 0.3848, 0.9648], ["O", 0.6422, 0.1876, 0.8449], ["O", 0.8471, 0.8873, 0.5882], ["N", 0.2167, 0.0623, 0.5603], ["Hf", 0.6003, 0.1858, 0.5599], ["O", 0.2217, 0.9284, 0.714], ["Hf", 0.2566, 0.0183, 0.7717], ["Hf", 0.8447, 0.4174, 0.7567], ["O", 0.9722, 0.9929, 0.7109], ["O", 0.4582, 0.1327, 0.5253], ["Hf", 0.775, 0.1249, 0.8102], ["O", 0.8827, 0.3301, 0.8812], ["Hf", 0.8552, 0.2044, 0.9263], ["O", 0.9247, 0.5615, 0.7348], ["O", 0.6243, 0.3473, 0.5458], ["O", 0.9896, 0.018, 0.6136], ["Hf", 0.7614, 0.9646, 0.5372], ["Hf", 0.2753, 0.4768, 0.5408], ["Hf", 0.7237, 0.7631, 0.9277], ["O", 0.1096, 0.9232, 0.7856], ["O", 0.5759, 0.3629, 0.9353], ["O", 0.3528, 0.3011, 0.6993], ["O", 0.7575, 0.7867, 0.5313], ["N", 0.7254, 0.0845, 0.5847], ["O", 0.5295, 0.501, 0.7875], ["O", 0.2778, 0.6262, 0.943], ["O", 0.5689, 0.6879, 0.9665], ["O", 0.3552, 0.6601, 0.8344], ["O", 0.688, 0.0364, 0.6826], ["Hf", 0.4687, 0.391, 0.7451], ["Hf", 0.8703, 0.6997, 0.6916], ["O", 0.1789, 0.5759, 0.4955], ["O", 0.635, 0.0433, 0.7798], ["Hf", 0.9553, 0.5156, 0.5823], ["O", 0.6023, 0.2902, 0.6579], ["O", 0.1319, 0.7015, 0.7576], ["O", 0.6502, 0.8545, 0.7337], ["O", 0.5038, 0.7279, 0.6533], ["O", 0.1786, 0.8822, 0.6302], ["O", 0.5577, 0.7661, 0.8075], ["Hf", 0.9815, 0.9517, 0.8269], ["O", 0.7521, 0.3805, 0.7051], ["O", 0.1588, 0.586, 0.83], ["O", 0.2838, 0.689, 0.6696], ["O", 0.8285, 0.8395, 0.9769], ["O", 0.3383, 0.3152, 0.7786], ["Hf", 0.0201, 0.7261, 0.8956], ["O", 0.827, 0.9518, 0.8003], ["O", 0.6205, 0.8583, 0.6047], ["O", 0.0341, 0.489, 0.6447], ["O", 0.1333, 0.3608, 0.7982], ["O", 0.6137, 0.6521, 0.5725], ["O", 0.6233, 0.6526, 0.8841], ["O", 0.0982, 0.2645, 0.681], ["O", 0.5479, 0.4771, 0.6187], ["O", 0.2675, 0.088, 0.8337], ["O", 0.3569, 0.8356, 0.9915], ["Hf", 0.794, 0.9417, 0.7349], ["Hf", 0.5098, 0.1586, 0.8051], ["Hf", 0.9764, 0.1647, 0.7115], ["O", 0.4859, 0.144, 0.9236], ["Hf", 0.0699, 0.8476, 0.7237], ["O", 0.4177, 0.4809, 0.5026], ["O", 0.971, 0.3128, 0.7477], ["O", 0.3373, 0.808, 0.5231], ["O", 0.1287, 0.4673, 0.5735], ["Hf", 0.4136, 0.5935, 0.6432], ["N", 0.7553, 0.5588, 0.9411], ["Hf", 0.5399, 0.4977, 0.5513], ["O", 0.1646, 0.4811, 0.7281], ["O", 0.956, 0.1278, 0.8113], ["Hf", 0.328, 0.1941, 0.5625]]}, "structure_after_r2scan": {"lattice_angstrom": [[11.782, 0.0, 0.0], [0.0, 11.782, 0.0], [0.0, 0.0, 31.382]], "sites_fractional": [["Ga", 0.9917, 0.0217, 0.4682], ["In", 0.2172, 0.2243, 0.4632], ["Ga", 0.0318, 0.5222, 0.475], ["In", 0.2459, 0.7298, 0.4726], ["Ga", 0.5175, 0.0095, 0.4851], ["In", 0.7284, 0.2241, 0.462], ["Ga", 0.5018, 0.5145, 0.4553], ["In", 0.721, 0.7037, 0.4745], ["As", 0.1073, 0.3779, 0.4223], ["As", 0.3875, 0.116, 0.4271], ["As", 0.1096, 0.8713, 0.429], ["As", 0.3813, 0.6389, 0.4157], ["As", 0.6097, 0.3681, 0.4184], ["As", 0.8821, 0.1284, 0.4159], ["As", 0.6127, 0.8666, 0.4278], ["As", 0.8929, 0.6289, 0.4274], ["Ga", 0.0003, 0.2551, 0.3731], ["In", 0.2484, 0.9935, 0.3787], ["Ga", 0.9993, 0.7525, 0.3771], ["In", 0.2475, 0.4974, 0.3753], ["Ga", 0.4904, 0.2401, 0.3747], ["In", 0.741, 0.9884, 0.3762], ["Ga", 0.5064, 0.759, 0.3737], ["In", 0.7582, 0.5029, 0.3774], ["As", 0.1151, 0.125, 0.3285], ["As", 0.385, 0.375, 0.3285], ["As", 0.1151, 0.625, 0.3285], ["As", 0.385, 0.875, 0.3285], ["As", 0.6151, 0.125, 0.3285], ["As", 0.885, 0.375, 0.3285], ["As", 0.6151, 0.625, 0.3285], ["As", 0.885, 0.875, 0.3285], ["Ga", 0.0, 0.0, 0.2816], ["In", 0.25, 0.25, 0.2816], ["Ga", 0.0, 0.5, 0.2816], ["In", 0.25, 0.75, 0.2816], ["Ga", 0.5, 0.0, 0.2816], ["In", 0.75, 0.25, 0.2816], ["Ga", 0.5, 0.5, 0.2816], ["In", 0.75, 0.75, 0.2816], ["As", 0.1151, 0.375, 0.2346], ["As", 0.385, 0.125, 0.2346], ["As", 0.1151, 0.875, 0.2346], ["As", 0.385, 0.625, 0.2346], ["As", 0.6151, 0.375, 0.2346], ["As", 0.885, 0.125, 0.2346], ["As", 0.6151, 0.875, 0.2346], ["As", 0.885, 0.625, 0.2346], ["Ga", 0.0, 0.25, 0.1877], ["In", 0.25, 0.0, 0.1877], ["Ga", 0.0, 0.75, 0.1877], ["In", 0.25, 0.5, 0.1877], ["Ga", 0.5, 0.25, 0.1877], ["In", 0.75, 0.0, 0.1877], ["Ga", 0.5, 0.75, 0.1877], ["In", 0.75, 0.5, 0.1877], ["As", 0.1151, 0.125, 0.1408], ["As", 0.385, 0.375, 0.1408], ["As", 0.1151, 0.625, 0.1408], ["As", 0.385, 0.875, 0.1408], ["As", 0.6151, 0.125, 0.1408], ["As", 0.885, 0.375, 0.1408], ["As", 0.6151, 0.625, 0.1408], ["As", 0.885, 0.875, 0.1408], ["Ga", 0.9978, 0.0036, 0.0962], ["In", 0.2554, 0.2471, 0.0895], ["Ga", 0.005, 0.4989, 0.093], ["In", 0.2425, 0.7543, 0.0932], ["Ga", 0.4943, 0.0071, 0.0935], ["In", 0.7495, 0.2483, 0.0942], ["Ga", 0.4989, 0.4968, 0.0952], ["In", 0.7509, 0.7495, 0.0924], ["As", 0.1165, 0.3779, 0.0417], ["As", 0.4102, 0.1402, 0.0414], ["As", 0.1091, 0.8902, 0.0471], ["As", 0.3799, 0.6156, 0.0514], ["As", 0.6192, 0.3718, 0.0435], ["As", 0.8809, 0.1185, 0.0492], ["As", 0.6107, 0.8804, 0.0484], ["As", 0.8989, 0.6321, 0.0461], ["Ga", 0.981, 0.2555, 0.0015], ["In", 0.2744, 0.9987, 0.0057], ["Ga", 0.9721, 0.792, 0.9988], ["In", 0.2636, 0.5006, 0.9951], ["Ga", 0.5994, 0.2479, 0.9794], ["In", 0.7482, 0.994, 0.9984], ["Ga", 0.4835, 0.7539, 0.0097], ["In", 0.7801, 0.483, 0.0054], ["O", 0.4217, 0.2494, 0.849], ["O", 0.0871, 0.2252, 0.8655], ["O", 0.5728, 0.2519, 0.7504], ["Hf", 0.2029, 0.298, 0.7326], ["Hf", 0.5768, 0.5389, 0.9316], ["O", 0.3946, 0.3819, 0.5764], ["Hf", 0.0709, 0.5274, 0.78], ["Hf", 0.6995, 0.4396, 0.647], ["N", 0.7951, 0.8355, 0.6655], ["Hf", 0.8154, 0.0115, 0.6332], ["O", 0.2711, 0.2473, 0.6192], ["Hf", 0.4282, 0.3204, 0.6394], ["N", 0.0339, 0.7261, 0.6727], ["O", 0.7421, 0.6018, 0.6571], ["Hf", 0.4052, 0.3109, 0.9125], ["Hf", 0.6889, 0.1916, 0.7014], ["O", 0.0882, 0.8117, 0.5575], ["N", 0.7004, 0.1386, 0.9566], ["Hf", 0.2007, 0.7513, 0.815], ["O", 0.0346, 0.9763, 0.883], ["O", 0.088, 0.132, 0.491], ["O", 0.8539, 0.7531, 0.8928], ["O", 0.9359, 0.4621, 0.8109], ["Hf", 0.6264, 0.0615, 0.8964], ["O", 0.0247, 0.7735, 0.8344], ["O", 0.558, 0.8978, 0.5248], ["O", 0.6518, 0.9048, 0.9183], ["N", 0.9955, 0.1498, 0.9547], ["Hf", 0.2368, 0.8863, 0.5676], ["Hf", 0.2736, 0.5622, 0.882], ["Hf", 0.8857, 0.4605, 0.9187], ["O", 0.4983, 0.0159, 0.8495], ["O", 0.3756, 0.8434, 0.6015], ["N", 0.2294, 0.9889, 0.9402], ["Hf", 0.0112, 0.829, 0.6121], ["Hf", 0.5139, 0.6149, 0.8319], ["O", 0.263, 0.4708, 0.6455], ["O", 0.0327, 0.2482, 0.5848], ["O", 0.2624, 0.3947, 0.8781], ["O", 0.4708, 0.4743, 0.6908], ["O", 0.9152, 0.6669, 0.5986], ["O", 0.253, 0.3021, 0.522], ["Hf", 0.1288, 0.3361, 0.6242], ["O", 0.1929, 0.7376, 0.8821], ["Hf", 0.5822, 0.8643, 0.6725], ["Hf", 0.3603, 0.0345, 0.8892], ["O", 0.6613, 0.0918, 0.4995], ["O", 0.4466, 0.5047, 0.8882], ["O", 0.1503, 0.1419, 0.7495], ["N", 0.9116, 0.0133, 0.5189], ["O", 0.4709, 0.184, 0.6021], ["O", 0.8129, 0.1197, 0.7434], ["O", 0.377, 0.8669, 0.8978], ["Hf", 0.4922, 0.7768, 0.5644], ["O", 0.9002, 0.7913, 0.742], ["O", 0.0205, 0.5538, 0.9092], ["O", 0.4395, 0.8297, 0.7205], ["O", 0.8008, 0.0842, 0.8794], ["Hf", 0.9743, 0.2872, 0.8237], ["Hf", 0.2623, 0.8133, 0.9369], ["O", 0.2715, 0.19, 0.9048], ["Hf", 0.04, 0.0972, 0.5573], ["Hf", 0.1132, 0.1009, 0.913], ["Hf", 0.1462, 0.576, 0.6772], ["O", 0.3227, 0.8613, 0.7964], ["O", 0.941, 0.5012, 0.5205], ["O", 0.8124, 0.4287, 0.6027], ["Hf", 0.2453, 0.2622, 0.8384], ["O", 0.0691, 0.7791, 0.9522], ["Hf", 0.5064, 0.8887, 0.7735], ["N", 0.8793, 0.354, 0.9695], ["O", 0.8517, 0.169, 0.6667], ["O", 0.4145, 0.0504, 0.7646], ["O", 0.6094, 0.5724, 0.4928], ["O", 0.4566, 0.9662, 0.6608], ["Hf", 0.746, 0.7313, 0.5986], ["Hf", 0.3297, 0.8552, 0.668], ["O", 0.3925, 0.6011, 0.5751], ["O", 0.7999, 0.2893, 0.8008], ["O", 0.3485, 0.3749, 0.9648], ["O", 0.6382, 0.1788, 0.845], ["O", 0.8439, 0.879, 0.5889], ["N", 0.2119, 0.0548, 0.5598], ["Hf", 0.5975, 0.1735, 0.5597], ["O", 0.2188, 0.9189, 0.7139], ["Hf", 0.2525, 0.0088, 0.7712], ["Hf", 0.8402, 0.4095, 0.7569], ["O", 0.9698, 0.9836, 0.7107], ["O", 0.4552, 0.1172, 0.5255], ["Hf", 0.7706, 0.1167, 0.8099], ["O", 0.8787, 0.3228, 0.8812], ["Hf", 0.8503, 0.1965, 0.9257], ["O", 0.9232, 0.552, 0.7347], ["O", 0.6218, 0.3345, 0.5439], ["O", 0.9883, 0.0102, 0.613], ["Hf", 0.7596, 0.9546, 0.5374], ["Hf", 0.2745, 0.4712, 0.5406], ["Hf", 0.7214, 0.7551, 0.9284], ["O", 0.1053, 0.9149, 0.7858], ["O", 0.5693, 0.3566, 0.9368], ["O", 0.3497, 0.294, 0.6988], ["O", 0.7591, 0.7763, 0.5319], ["N", 0.7226, 0.074, 0.5849], ["O", 0.5247, 0.493, 0.7872], ["O", 0.275, 0.6179, 0.9433], ["O", 0.5653, 0.6806, 0.9666], ["O", 0.3503, 0.6514, 0.834], ["O", 0.6861, 0.0267, 0.6826], ["Hf", 0.4648, 0.3831, 0.7446], ["Hf", 0.8689, 0.689, 0.6912], ["O", 0.1782, 0.571, 0.4954], ["O", 0.6307, 0.0379, 0.7797], ["Hf", 0.9536, 0.5065, 0.5825], ["O", 0.5996, 0.2797, 0.6581], ["O", 0.1305, 0.6916, 0.7577], ["O", 0.6474, 0.8477, 0.7347], ["O", 0.4983, 0.7197, 0.653], ["O", 0.1766, 0.8748, 0.6295], ["O", 0.5526, 0.757, 0.8072], ["Hf", 0.9764, 0.9411, 0.8268], ["O", 0.752, 0.3693, 0.7048], ["O", 0.1546, 0.5761, 0.8304], ["O", 0.2817, 0.6808, 0.6694], ["O", 0.8257, 0.8325, 0.9773], ["O", 0.3362, 0.3052, 0.7786], ["Hf", 0.0167, 0.7177, 0.8957], ["O", 0.8226, 0.9424, 0.7999], ["O", 0.6177, 0.8459, 0.6051], ["O", 0.0326, 0.4822, 0.6443], ["O", 0.1299, 0.3514, 0.7978], ["O", 0.6122, 0.6418, 0.5721], ["O", 0.6199, 0.6444, 0.8835], ["O", 0.0945, 0.2582, 0.6809], ["O", 0.5472, 0.4666, 0.6181], ["O", 0.262, 0.0795, 0.8334], ["O", 0.3563, 0.8309, 0.9908], ["Hf", 0.7927, 0.9313, 0.7345], ["Hf", 0.5055, 0.1531, 0.8047], ["Hf", 0.9739, 0.1561, 0.7119], ["O", 0.4805, 0.1336, 0.9231], ["Hf", 0.0671, 0.8386, 0.7239], ["O", 0.4168, 0.4728, 0.5021], ["O", 0.9661, 0.3038, 0.7481], ["O", 0.3366, 0.802, 0.5225], ["O", 0.128, 0.4591, 0.5731], ["Hf", 0.411, 0.5832, 0.6431], ["N", 0.7508, 0.5534, 0.941], ["Hf", 0.5396, 0.4868, 0.5507], ["O", 0.1636, 0.4718, 0.7282], ["O", 0.9518, 0.1182, 0.8116], ["Hf", 0.3255, 0.1848, 0.5617]]}, "definitions": "The barrier for holes is the channel's valence edge less the insulator's, and that for electrons is the insulator's conduction edge less the channel's. By our own rule, the glass's valence edge passes over one filled level for every 20 anions, which in oxides usually puts it 0.2 to 0.7 eV under the highest, and with nitrogen can put it further. Its conduction edge passes over up to as many empty levels that are spread over fewer than ten atoms.", "run_times": ["r²SCAN and HSE06 on the channel's crystal in our DFT code (8 atoms): 279 s on 16 vCPUs (AMD EPYC).", "melt, quench and vibrations of the glass with PET-MAD, 6 runs (99 atoms): 1,754 to 2,446 s each on 4 vCPUs (AMD EPYC).", "r²SCAN relaxation of the glass in our DFT code, 6 runs (99 atoms): 129 to 827 s each on 16 vCPUs (AMD EPYC, Intel Xeon).", "levels of the glass in our DFT code, once with HSE06 and twice with dielectric-dependent PBE0, 6 runs (99 atoms): 423 to 873 s each on 16 vCPUs (AMD EPYC, Intel Xeon).", "melt and quench of the insulator on the channel with PET-MAD, 10 runs (239 atoms): 959 to 1,189 s each on 16 vCPUs (AMD EPYC, Intel Xeon).", "r²SCAN relaxation of the stack in our DFT code, 10 runs (239 atoms): 386 to 978 s each on 16 vCPUs (AMD EPYC, Intel Xeon)."]}